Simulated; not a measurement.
{"formula": "CsAcSe2", "space_group": "R-3m", "property": "electric field gradients and quadrupole couplings", "method": {"name": "r²SCAN+rVV10", "program": "dft", "known_error": "In our tests on 74 crystals, 83 quadrupole couplings of various elements lay typically 10% from the measured ones, and within 25% four times in five, though small ones can be far off."}, "notes": ["The gradients are for atoms at rest. Vzz is the tensor's principal value of largest size. A coupling is the size of eQVzz/h, for the isotope's tabulated quadrupole moment Q (Stone, IAEA, INDC(NDS)-0833, 2021).", "We haven't compared a gradient at Ac with measurement, so the known error doesn't cover it.", "The values leave out spin–orbit coupling.", "The remaining notes are on the crystal's structure and ground state.", "The gap in r²SCAN+rVV10 is typically 20 to 30% too narrow, by our tests.", "With spin–orbit coupling a gap in r²SCAN+rVV10 is usually too narrow, so it needn't be nearer the real one than the gap without."], "values": {"sites": {"Cs": {"Vzz_1e21_V_per_m2": -9.2, "asymmetry": 0.0, "Vzz_axis": "along c", "isotope": "133Cs", "quadrupole_coupling_size_MHz": 0.763, "highest_NQR_line_MHz": 0.163}, "Ac": {"Vzz_1e21_V_per_m2": 11.1, "asymmetry": 0.0}, "Se": {"Vzz_1e21_V_per_m2": 0.2, "asymmetry": 0.0}}}, "structure": {"cell": {"a": 4.597, "c": 25.046}, "sites": [["Cs", "3a", 0, 0, 0], ["Ac", "3b", 0, 0, 0.5], ["Se", "6c", 0, 0, 0.233]], "relaxed_in": "r²SCAN+rVV10", "starting_structure": "a calculated one from the Alexandria database"}, "ground_state": {"method": "r²SCAN+rVV10", "program": "dft", "energy_above_hull_meV_per_atom": 0, "magnetic_order": "none"}, "run_times": {"this_property": ["r²SCAN+rVV10 single point with electric field gradients (4 atoms, 256 k-points): 21 s on 4 vCPUs (Intel Xeon)."]}}